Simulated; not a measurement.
{"formula": "Y3Al5O12", "space_group": "Ia-3d", "property": "a first look at the mean thermal expansion and, from orthorhombic up, each axis's", "method": {"name": "quasi-harmonic phonons in a learned potential, starting from the crystal as relaxed in r²SCAN", "program": "the learned potential PET-MAD", "settings": {"potential": "PET-MAD"}, "run_in": "PET-MAD", "by_quantity": ["bulk modulus: PET-MAD, Reuss's bound at 300 K, on a structure that the potential relaxed and DFT didn't", "Grüneisen parameter, linear thermal expansion: PET-MAD, quasi-harmonic to first order, on a structure that the potential relaxed and DFT didn't, at 300 K", "heat capacity: PET-MAD, quasi-harmonic to first order, at constant pressure, on a structure that the potential relaxed and DFT didn't, at 300 K", "mean linear thermal expansion: PET-MAD, quasi-harmonic to first order, on a structure that the potential relaxed and DFT didn't"], "in_general": "The potential, not DFT, relaxes the crystal, whose phonons are calculated with it pulled and pushed. Grüneisen's relation gives the expansion, at the volume of 0 K. A potential's phonons can change erratically with strain. Which axis expands most is often wrong. The potential gives the forces and stresses. Our own scripts relax the crystal and take its compliance and force constants by finite differences, phonopy interpolates those, and the scripts sum over the modes.", "caveats": ["This first-order formula was chosen here over the full quasi-harmonic one because it matched measured expansions better, and this crystal may have been among those compared."]}, "structure": {"cell": {"a": 12.01}, "sites": [["Y", "24c", 0.125, 0, 0.25], ["Al", "16a", 0, 0, 0], ["Al", "24d", 0.375, 0, 0.25], ["O", "96h", 0.0307, 0.0504, 0.6489]], "relaxed_in": "r²SCAN", "starting_structure": "a measured one from the Crystallography Open Database"}, "values": {"mean_linear_thermal_expansion_at_300_K_by_a_learned_potential_in_10⁻⁶/K": 6.8, "mean_linear_thermal_expansion_from_300_to_1000_K_by_a_learned_potential_in_10⁻⁶/K": 8.5, "mean_Grüneisen_parameter_at_300_K_by_a_learned_potential": 1.33, "thermal_pressure_coefficient_at_300_K_by_a_learned_potential_in_MPa/K": 3.57, "Reuss_bulk_modulus_at_300_K_by_a_learned_potential_in_GPa": "172.0 (and 179.3 at 0 K without vibrations)", "heat_capacity_at_constant_pressure_at_300_K_by_a_learned_potential_in_J/(K·mol_of_atoms)": 17.8, "thermal_expansion_along_a_at_300_K_by_a_learned_potential_in_10⁻⁶/K": 6.8, "thermal_expansion_along_b_at_300_K_by_a_learned_potential_in_10⁻⁶/K": 6.8, "thermal_expansion_along_c_at_300_K_by_a_learned_potential_in_10⁻⁶/K": 6.8}, "notes_on_the_results": {"notes": ["Thermal expansion, quasi-harmonic to first order, in the learned potential PET-MAD, which learned r²SCAN. The potential itself relaxed the crystal, to 10.82 Å³ per atom, and every value here is for that structure, which DFT didn't relax. The phonons are on a dense mesh, with the crystal pulled and pushed a little. It leaves out electrons, spins, defects, melting and other changes of phase, and any anharmonicity beyond the modes' shift with strain.", "At 300 K the mean linear coefficient is 6.8 × 10⁻⁶/K. The mean coefficient is 2.2 at 100 K, 5.2 at 200 K, 7.8 at 400 K, 8.3 at 500 K, 8.8 at 700 K, 9.1 at 1000 K and 9.3 at 1300 K, and averages 8.5 from 300 to 1000 K. The modes and the stiffness are kept as at 0 K, so a real crystal's coefficient usually rises further when hot.", "At 300 K the coefficient is the mean Grüneisen parameter, 1.33, times the heat capacity, 2.68 J/(K cm³), over three times the bulk modulus, 174.0 GPa by Reuss's bound, all at the volume that zero-point motion gives at 0 K. The first two multiply to the thermal pressure coefficient, by which the pressure rises at fixed volume: 3.57 MPa/K.", "The lowest third of the modes, at 215 cm⁻¹ on average and with 41% of their kinetic energy on Y, have a Grüneisen parameter of 1.53, and add 3.4 × 10⁻⁶/K to the mean coefficient. For the middle third (400 cm⁻¹, 69% on O) those are 1.22 and 2.2, and for the highest (660 cm⁻¹, 75% on O) 1.13 and 1.3.", "Zero-point motion changes the static crystal's volume by +0.82%, and warming to 300 K by a further +0.32%. That takes the bulk modulus from the static crystal's 179.3 GPa to 172.0. The heat capacity at 300 K is 17.6 J/(K·mol of atoms) at constant volume, and 17.8 at constant pressure."]}, "run_times": {"this_calculation": ["The learned potential PET-MAD, relaxation (80 atoms): 13 s on 4 vCPUs (Intel Xeon).", "The learned potential PET-MAD, relaxation, and quasi-harmonic phonons in supercells (80-atom unit cell): 2.2 min on 16 vCPUs (AMD EPYC).", "Together these used 36 vCPU-minutes."]}}